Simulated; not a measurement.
{"formula": "AcThTe6", "space_group": "Amm2", "property": "optical response and colour of a metal", "method": {"name": "r²SCAN+rVV10", "program": "dft", "known_error": "In our tests on 21 metals, its reflectance near 633 nm missed the measured one by 4 percentage points in the median, but by 19 to 28 in copper, TiN and AuAl₂, and in an earlier test by 38 in VN."}, "notes": ["The spectrum is that of independent particles, without local fields or spin–orbit coupling. The free electrons' damping isn't calculated, but taken as 0.1 eV. The transitions between bands are smeared by 0.1 eV, and their lifetimes, which would smooth peaks and dips, are left out.", "Local fields would change ε most for light polarised perpendicular to its layers.", "The lowest plasmon is taken as the first energy at which ε₁ rises through zero with an ε₂ under 2, or under 5 if that zero is sharp. The strongest peak of energy loss can lie far higher. Over 8 eV ε₁ often grazes zero, so the plasmon can be many eV wide, and another zero could have counted. Its energy hasn't been tested against measurement."], "structure": {"cell": {"a": 4.489, "b": 4.488, "c": 26.14}, "sites": [["Ac", "2a", 0, 0, 0], ["Th", "2b", 0.5, 0, 0.3307], ["Te", "2a", 0, 0, 0.2401], ["Te", "2a", 0, 0, 0.5999], ["Te", "2a", 0, 0, 0.8673], ["Te", "2b", 0.5, 0, 0.1002], ["Te", "2b", 0.5, 0, 0.4567], ["Te", "2b", 0.5, 0, 0.7403]], "relaxed_in": "r²SCAN+rVV10", "starting_structure": "a calculated one from the Alexandria database"}, "values": {"unscreened_plasma_energy_of_free_electrons_eV": 5.52, "least_unscreened_plasma_energy_over_polarisations_eV": 0.23, "polarisation_of_plasmon_and_onset": "along b", "lowest_plasmon_eV": 15.6, "interband_onset_eV": null, "reflectance_percent": {"450 nm": 31, "550 nm": 36, "633 nm": 49, "650 nm": 52}, "permittivity_at_633_nm": {"ε1": 0.71, "ε2": 3.7}, "dip_in_reflectance": {"wavelength_nm": 470, "reflectance_percent": 30}, "interband_ε2": {"0.5 eV": 27, "0.75 eV": 7.6, "1 eV": 7.5, "1.25 eV": 4.2, "1.5 eV": 3.3, "2 eV": 3.4, "3 eV": 6.2, "5 eV": 11}, "colour_CIELAB": {"L*": 68, "a*": 8, "b*": 10, "C*": 12}, "sunlight_absorbed_by_an_opaque_piece_percent": 46, "daylight_through_a_10_nm_film_percent": 53, "width_of_hyperbolic_range_eV": 1.65, "absorption_of_a_small_sphere_in_water_um2_per_um3": {"400 to 700 nm": 23, "700 to 1350 nm": 3.8}, "mean_interband_ε2_from_800_to_2500_nm": 7.9}, "ground_state": {"method": "r²SCAN+rVV10", "program": "dft", "energy_above_hull_meV_per_atom": 6, "magnetic_order": "none"}, "notes_on_the_results": {"notes": ["A reflectance is a flat surface's at normal incidence, and the colour is that of its mirror reflection in daylight. They and ε are means over polarisations. The film is free-standing, and the sunlight is AM1.5G. The sphere is far smaller than the wavelength, and a value for a range is a mean over photon energy. The dip is the lowest clear local minimum from 390 to 750 nm, and its place is only rough.", "The crystal is so anisotropic that the film is calculated from the whole tensor of ε, and not from its mean. The film's value is the daylight that passes through flat grains which are much wider than the wavelength, averaged over all their orientations, for unpolarised light that falls face on. A single crystal 10 nm thick would pass 47 to 59%, depending on its orientation. A film whose grains are far smaller than its thickness would pass 54%, by Bruggeman's effective medium. We haven't tested either model of the grains against a measured film, and grains of a size between them can give a value outside both.", "The free electrons' plasma energy is 5.52 eV (6.8 along a, 6.8 along b and 0.2 along c). The plasmon is given for light polarised along b, where the crystal conducts best. That polarisation's ε₁ first rises through zero at 2.44 eV, but with an ε₂ of 5.2 that is too damped to count as a plasmon. The lowest zero that is sharp, or has little loss, is the plasmon at 15.60 eV.", "Up to 8 eV, the mean ε₂ of the transitions between bands has local peaks of 31 at 0.4 eV and 11 at 5.2 eV. For light polarised along b, the ε₂ of the transitions between bands is already over 1 at 0.3 eV, the lowest energy that is looked at, so no onset is given. A clear window, in which it stays under 1 just above the plasmon, is looked for only where the plasmon lies under 5 eV.", "At 633 nm, by axis, ε is −4.6 + 4.6i along a, −4.6 + 4.7i along b and 11 + 1.8i along c. Depending on the polarisation, it reflects 59% along a, 59% along b and 30% along c, a contrast of 29 points.", "Between 0.5 and 5 eV, a small sphere of it in water absorbs with its most prominent peak at 2.02 eV, where its cross-section for each volume is 31 μm² per μm³ and ε is −3.6 + 4.7i for the polarisation that absorbs most. By 5 eV that cross-section has risen further, to 39. The sphere's plasmon needs ε₁ near −3.5 and a small ε₂.", "From 0.3 eV, the lowest energy that is looked at, to 1.95 eV the crystal is hyperbolic: ε₁ is negative for one polarisation and positive for another, and in both larger in size than ε₂. The loss matters least at 0.76 eV, where ε is −76 + 21i along a, −74 + 21i along b and 8.9 + 0.22i along c. Its upper end is set by the negative ε₁, and just beyond it ε is −4.6 + 4.6i along a."]}, "run_times": {"this_property": ["r²SCAN+rVV10 single point with independent-particle optics (8 atoms, 240 k-points, 95 empty bands, k·p interpolation between the k-points): 36 min on 16 vCPUs (Intel Xeon)."]}}